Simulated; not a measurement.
{"formula": "Ag3SnCl7", "space_group": "Cm", "property": "Mössbauer parameters", "of": {"nucleus": "119Sn"}, "method": {"name": "r²SCAN+rVV10", "program": "dft", "known_error": "In our tests its isomer shifts missed 27 measured ones by 0.12 mm/s on average, and its splittings were typically a quarter off, and too large for tin(II)."}, "notes": ["The parameters are for atoms at rest. Velocities are for the γ ray of 23.87 keV. The splitting has the sign of eQVzz, for the excited level's tabulated quadrupole moment Q of −132 mb (Stone, IAEA, INDC(NDS)-0833, 2021).", "The isomer shift is against CaSnO₃ or SnO₂, from the density at the nucleus by a straight line that is fitted to the measured shifts of 27 sites. How well it ranks similar crystals hasn't been tested.", "Spin–orbit coupling is left out, which can move the gradients at and beside Sn. In our tests it moved some heavy elements' by next to nothing, and Bi's in Bi₂Se₃ by over half.", "The remaining notes are on the crystal's structure and ground state.", "r²SCAN+rVV10 puts Cu's and Ag's filled d levels too high, so such a compound's gap is typically 1 to 2 eV too narrow, and can close."], "caution": "The crystal's structure or ground state is in some doubt; see the notes after the results.", "structure": {"cell": {"a": 8.486, "b": 10.08, "c": 6.357, "beta": 104.87}, "sites": [["Ag", "2a", 0, 0, 0], ["Ag", "4b", 0.0451, 0.2545, 0.4313], ["Sn", "2a", 0.5275, 0, 0.9174], ["Cl", "2a", 0.0268, 0, 0.4061], ["Cl", "2a", 0.3298, 0, 0.1349], ["Cl", "2a", 0.7337, 0, 0.7011], ["Cl", "4b", 0.1844, 0.3209, 0.1388], ["Cl", "4b", 0.3754, 0.1775, 0.6865]], "relaxed_in": "r²SCAN+rVV10", "starting_structure": "a calculated one from the Alexandria database"}, "values": {"sites": {"Sn": {"isomer_shift_mm_per_s": 0.84, "quadrupole_splitting_mm_per_s": -0.14, "Vzz_1e21_V_per_m2": 1.65, "asymmetry": 0.31, "Vzz_axis": "at 81° to its shortest bond (to Cl)"}}}, "ground_state": {"method": "r²SCAN+rVV10", "program": "dft", "energy_above_hull_meV_per_atom": 57, "magnetic_order": "none"}, "notes_on_the_results": {"notes": ["By Löwdin's projections, Sn's valence shell holds 1.09 s and 1.77 p electrons, of which the p orbital along the axis of Vzz holds 0.58 electrons, and the two across it 0.59 each on average. These counts move charge from anions to cations, so they compare only between sites with like neighbours, and to about 0.03 electron. In our tests an imbalance of under 0.2 electron followed the gradient poorly. In a few test crystals an s electron was worth about +3.6 mm/s of shift, and a p electron −0.4.", "The remaining notes are on the crystal's structure and ground state.", "The crystal's relaxation moved far from the starting structure.", "Started from a learned potential's guess instead, DFT relaxes the crystal into another form, with space group Cm and 24.95 Å³ per atom, which is 3 meV per atom lower."]}, "run_times": {"this_property": ["r²SCAN+rVV10 single point with electric field gradients (11 atoms, 144 k-points): 24 s on 16 vCPUs (Intel Xeon).", "r²SCAN+rVV10 single point (11 atoms, 144 k-points): 15 s on 16 vCPUs (Intel Xeon).", "Together these used 10 vCPU-minutes."]}}